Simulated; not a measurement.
{"formula": "TlBC4N4", "space_group": "I4_1/a", "property": "spin–orbit splittings at the band edges", "method": {"name": "r²SCAN with spin–orbit coupling", "program": "dft", "known_error": "In our tests on 11 semiconductors with no atom heavier than tellurium, r²SCAN's split-off energies were typically 5% under the measured ones (in Carrier and Wei, arXiv:cond-mat/0403409), while its gaps are usually too narrow, and its spin splittings have had only one test against measurement (Sakano et al., arXiv:1205.3005)."}, "notes": ["The bands, and so the gap, were made self-consistent with spin–orbit coupling, with no atom moved.", "The crystal has an inversion, which with time reversal keeps every level twofold, so no band's spins are split.", "Coordinates of k are in the reciprocal axes of the conventional cell.", "The remaining notes are on the crystal's structure and ground state.", "The gap in r²SCAN is typically 20 to 30% too narrow, by our tests.", "With spin–orbit coupling a gap in r²SCAN is usually too narrow, so it needn't be nearer the real one than the gap without."], "structure": {"origin_choice": 2, "cell": {"a": 7.032, "c": 14.376}, "sites": [["Tl", "4a", 0, 0.25, 0.125], ["B", "4b", 0, 0.25, 0.625], ["C", "16f", 0.1102, 0.3997, 0.6874], ["N", "16f", 0.1929, 0.0102, 0.2692]], "relaxed_in": "r²SCAN", "starting_structure": "a measured one from the Crystallography Open Database"}, "values": {"r²SCAN_gap_without_the_coupling_eV": 5.38, "r²SCAN_gap_with_the_coupling_eV": 5.16, "valence_top_at": "near k = (0.47, 0.47, 0.08)", "conduction_bottom_at": "Γ", "valence_spin_splitting_meV": 0, "valence_spin_splitting_coefficient_α_eV_Å": 0, "conduction_spin_splitting_meV": 0, "conduction_spin_splitting_coefficient_α_eV_Å": 0}, "ground_state": {"method": "r²SCAN", "program": "dft", "energy_above_hull_meV_per_atom": 487, "magnetic_order": "none"}, "notes_on_the_results": {"notes": ["Without the coupling, the conduction edge at Γ has three levels within 200 meV. With it, the second pair of levels there lies 379 meV higher than the first, and the third 454 meV higher. The closest fit to one threefold level has a split-off energy of 375 meV. That doesn't count as a value, since without the coupling another level lies only 275 meV beyond them, and may be among those pairs.", "Without the coupling, the valence edge isn't a threefold level that lies clear of the other bands, so it gets no split-off energy."]}, "run_times": {"this_property": ["r²SCAN+SOC single point with band energies (20 atoms, 32 k-points, with a search for the band edges over many further k-points): 11 s on 16 vCPUs (AMD EPYC)."]}}